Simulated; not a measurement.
{"formula": "KCeCu2P2", "space_group": "P-3m1", "property": "optical response and colour of a metal", "method": {"name": "r²SCAN", "program": "dft", "known_error": "In our tests on 21 metals, its reflectance near 633 nm missed the measured one by 4 percentage points in the median, but by 19 to 28 in copper, TiN and AuAl₂, and in an earlier test by 38 in VN."}, "notes": ["The spectrum is that of independent particles, without local fields or spin–orbit coupling. The free electrons' damping isn't calculated, but taken as 0.1 eV. The transitions between bands are smeared by 0.1 eV, and their lifetimes, which would smooth peaks and dips, are left out.", "A reflectance is a flat surface's at normal incidence, and the colour is that of its mirror reflection in daylight. They and ε are means over polarisations. The film is free-standing and has that mean ε, and the sunlight is AM1.5G. The sphere is far smaller than the wavelength, and a value for a range is a mean over photon energy. The dip is the lowest clear local minimum from 390 to 750 nm, and its place is only rough.", "r²SCAN puts the filled d bands of Cu too high, so any transitions from them begin too low, in a true metal by some tenths of an eV. These are the figures of the magnetic order that is given, and can change much with that order. The plasma energy and colour can be far off if the moments are false. Correlation, which makes the electrons of a narrow f band heavier, is left out, so the real plasma energies are probably lower. r²SCAN misplaces the f levels of Ce, so the transitions from or to them are unreliable.", "The remaining notes are on the crystal's structure and ground state.", "r²SCAN leaves the 4f electron of trivalent Ce at the Fermi level, which can make an insulator a metal. A partly filled 4f shell has several states in r²SCAN, and a calculation can end in one that is up to 0.1 eV per atom above the lowest.", "r²SCAN can give a metal moments that are too large, or that the real one lacks, and can choose the wrong order."], "caution": "Some of these results are doubtful; see the notes after them.", "values": {"unscreened_plasma_energy_of_free_electrons_eV": null, "polarisation_of_plasmon_and_onset": "none, as they are those of the mean ε", "lowest_plasmon_eV": null, "interband_onset_eV": null, "reflectance_percent": {"450 nm": 34, "550 nm": 37, "633 nm": 40, "650 nm": 40}, "permittivity_at_633_nm": {"ε1": 9.3, "ε2": 12}, "dip_in_reflectance": {"wavelength_nm": 470, "reflectance_percent": 34}, "interband_ε2": {"0.5 eV": 3.4, "0.75 eV": 1.0, "1 eV": 1.5, "1.25 eV": 3.0, "1.5 eV": 6.7, "2 eV": 12, "3 eV": 9.3, "5 eV": 5.9}, "colour_CIELAB": {"L*": 67, "a*": 2, "b*": 4, "C*": 4}, "sunlight_absorbed_by_an_opaque_piece_percent": 64, "daylight_through_a_10_nm_film_percent": 39, "width_of_hyperbolic_range_eV": 0.0, "absorption_of_a_small_sphere_in_water_um2_per_um3": {"400 to 700 nm": 11, "700 to 1350 nm": 1.8}, "mean_interband_ε2_from_800_to_2500_nm": 2.8}, "structure": {"cell": {"a": 4.055, "c": 8.856}, "sites": [["K", "1a", 0, 0, 0], ["Ce", "1b", 0, 0, 0.5], ["Cu", "2d", "1/3", "2/3", 0.2762], ["P", "2d", "1/3", "2/3", 0.7135]], "relaxed_in": "r²SCAN", "starting_structure": "a calculated one from the Alexandria database"}, "ground_state": {"method": "r²SCAN", "program": "dft", "energy_above_hull_meV_per_atom": 0, "magnetic_order": "ferromagnetic", "kind_of_order_is_decided_in_this_method": false}, "notes_on_the_results": {"notes": ["In this method it is a semimetal, whose few free carriers depend on how the Fermi level is smeared. Their plasma energy comes out about 1.0 eV (1.2 across c and 0.1 along c), which is too rough to count as a value, and the plasmon gets none either.", "Up to 8 eV, the mean ε₂ of the transitions between bands has local peaks of 14 at 1.8 eV, 12 at 3.5 eV and 7.2 at 5.8 eV. It is already over 1 at 0.3 eV, the lowest energy that is looked at, so no onset is given.", "At 633 nm, by axis, ε is 8.9 + 16i across c and 10 + 5.4i along c. Depending on the polarisation, it reflects 44% across c and 31% along c, a contrast of 13 points.", "The absorption of a small sphere of it in water has no strong, clear peak between 0.5 and 5 eV, but rises to 56 μm² per μm³ by 5 eV. The sphere's plasmon needs ε₁ near −3.5 and a small ε₂.", "From 5.89 eV to 6.84 eV, ε₁ is negative for one polarisation and positive for another, and that is the widest of several such stretches. But to count as hyperbolic it has to be larger in size than ε₂ in both, and no such range is 0.05 eV wide. Within that stretch it comes nearest at 6.08 eV, where ε is −0.75 + 6.2i across c and 1.3 + 7.0i along c.", "The remaining notes are on the crystal's structure and ground state.", "The magnetic order is undecided, since the lowest states are too close to rank with confidence."]}, "run_times": {"this_property": ["r²SCAN single point with independent-particle optics (6 atoms, 882 k-points, 49 empty bands, k·p interpolation between the k-points, spin-polarised): 82 min on 4 vCPUs (Intel Xeon)."]}}